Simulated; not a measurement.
{"formula": "Li2PuMo2O10", "space_group": "P-1", "property": "electric field gradients and quadrupole couplings", "method": {"name": "r²SCAN+U (U = 1 eV on Pu and 2.7 eV on Mo)", "program": "dft", "known_error": "In our tests on 74 crystals, none a known magnet or with a U, 83 quadrupole couplings lay typically 10% from the measured ones, but small ones can be far off, and in four salts with nearly degenerate d orbitals Fe's Mössbauer splittings were mostly 1.6 to 3 times too large."}, "notes": ["The gradients are for atoms at rest. Vzz is the tensor's principal value of largest size. A coupling is the size of eQVzz/h, for the isotope's tabulated quadrupole moment Q (Stone, IAEA, INDC(NDS)-0833, 2021). A site's number counts its element's sites in the structure's order.", "Spin–orbit coupling is left out, which can move the gradients at and beside Pu. In our tests it moved some heavy elements' by next to nothing, and Bi's in Bi₂Se₃ by over half.", "The gradients are those of the magnetic state, whose order, uneven filling of the orbitals or slight distortion can give a site a gradient or an asymmetry that the structure's symmetry forbids. Where it makes a site's atoms differ, the largest is given. An NQR line leaves out the hyperfine field of that order, which would split it.", "The remaining notes are on the crystal's structure and ground state.", "With spin–orbit coupling a gap in r²SCAN+U is usually too narrow, so it needn't be nearer the real one than the gap without.", "r²SCAN+U can choose the wrong magnetic order, or give one to a crystal that really has none."], "caution": "The crystal's structure or ground state is in some doubt; see the notes after the results.", "values": {"sites": {"Li": {"Vzz_1e21_V_per_m2": 0.109, "asymmetry": 0.54, "Vzz_axis": "towards a neighbouring O", "isotope": "7Li", "quadrupole_coupling_size_MHz": 0.105, "highest_NQR_line_MHz": 0.055}, "Pu": {"Vzz_1e21_V_per_m2": null}, "Mo": {"Vzz_1e21_V_per_m2": 3.46, "asymmetry": 0.67, "isotope": "95Mo", "quadrupole_coupling_size_MHz": 1.84, "highest_NQR_line_MHz": 0.515}, "O1": {"Vzz_1e21_V_per_m2": 3.76, "asymmetry": 0.45, "isotope": "17O", "quadrupole_coupling_size_MHz": 2.33, "highest_NQR_line_MHz": 0.673}, "O2": {"Vzz_1e21_V_per_m2": 2.73, "asymmetry": 0.28, "isotope": "17O", "quadrupole_coupling_size_MHz": 1.69, "highest_NQR_line_MHz": 0.499}, "O3": {"Vzz_1e21_V_per_m2": 1.94, "asymmetry": 0.73, "isotope": "17O", "quadrupole_coupling_size_MHz": 1.2, "highest_NQR_line_MHz": 0.332}, "O4": {"Vzz_1e21_V_per_m2": 1.92, "asymmetry": 0.49, "isotope": "17O", "quadrupole_coupling_size_MHz": 1.19, "highest_NQR_line_MHz": 0.341}, "O5": {"Vzz_1e21_V_per_m2": 3.9, "asymmetry": 0.07, "isotope": "17O", "quadrupole_coupling_size_MHz": 2.41, "highest_NQR_line_MHz": 0.723}}}, "structure": {"cell": {"a": 5.354, "b": 5.729, "c": 8.326, "alpha": 107.53, "beta": 100.7, "gamma": 104.6}, "sites": [["Li", "2i", 0.4761, 0.2174, 0.4358], ["Pu", "1a", 0, 0, 0], ["Mo", "2i", 0.0812, 0.3449, 0.6957], ["O", "2i", 0.0122, 0.6192, 0.8217], ["O", "2i", 0.2133, 0.2055, 0.8432], ["O", "2i", 0.2215, 0.8806, 0.455], ["O", "2i", 0.3091, 0.4436, 0.5838], ["O", "2i", 0.3013, 0.0475, 0.1518]], "relaxed_in": "r²SCAN+U (U = 1 eV on Pu and 2.7 eV on Mo)", "starting_structure": "a guess, made by putting other elements into another crystal's structure, and relaxing or resizing it with learned potentials"}, "ground_state": {"method": "r²SCAN+U", "program": "dft", "energy_above_hull_meV_per_atom": 7, "magnetic_order": "ferromagnetic", "kind_of_order_is_decided_in_this_method": false}, "notes_on_the_results": {"notes": ["In 10²¹ V/m², Vzz comes out as +139 (asymmetry 0.06) at Pu. That isn't given as a value, since the f shell may be partly filled, and this calculation can't be relied on for which of its orbitals are filled.", "The remaining notes are on the crystal's structure and ground state.", "The ground state's moments on plutonium are the spins alone, without the orbital moments that spin–orbit coupling brings. The real moments on plutonium, and their order, may be quite different, or they may vanish.", "The magnetic order is undecided, since the lowest states are too close to rank with confidence.", "The electrons with a U may settle in several states, and this is the lowest that a search found in this cell."]}, "run_times": {"this_property": ["r²SCAN+U single point with electric field gradients (15 atoms, 192 k-points, spin-polarised): 60 s on 16 vCPUs (Intel Xeon)."]}}